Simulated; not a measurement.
{"material": "Au(001) on B-ended ReB₂(0001) (rhenium diboride structure)", "family": "metal films on borides", "design": {"metal": "Au(001)", "substrate": "ReB2(0001):B"}, "interface": "Au(001) on B-ended ReB₂(0001) (rhenium diboride structure)", "metal_structure": "fcc", "model": "A clean film on a clean face, at 0 K. It is strained to a common cell with at least six of its atoms to a layer, and never to a smaller one or a multiple of that, even where the two lattices match, so it usually meets the face at many different sites. The work of adhesion is the work to part them, or twice the metal's surface energy if that is less. The contact angle follows from it by the Young–Dupré equation.", "method": "r²SCAN+rVV10 with PAW at 450 eV, in the DFT code. The learned potential PET-MAD searched for the face's reconstruction and the film's placing, and DFT relaxed the lowest that it found, with the ceramic's lower half held and the film's outer layers rigid. There is no dipole correction. Each material's crystal and surface energy, and an insulator's band edges, were calculated once beforehand, and aren't among this design's timed runs.", "check_against_measurements": {"summary": "The work of adhesion was compared with published wetting, mostly read at second hand (Samsonov 1973, Passerone 2006 and 2007, and others). Nearly all is of liquid drops, whose works were divided by 0.78, the median ratio of the liquids' measured tensions to the calculated surface energies. On 18 pairs, changes were 1.21 J/m² off, against 1.36 for predicting none. All 18 were calculated to wet fully, though 13 were measured at over 90°, perhaps on oxidised faces. Each value is then twice the metal's surface energy, whatever the substrate. With one disputed pair, Cu on TiB₂, the method is no better than predicting no change. The height is unchecked. Those pairs are all on TiB₂, ZrB₂ and HfB₂, so the other borides are unchecked, as are films of Sb, Bi and compounds.", "properties": {"work of adhesion": {"bar": "missed, with an error in a change of 1.21 J/m² where at most 0.45 was allowed, and 55% of signs right where 80% were needed", "least_change_taken_as_resolved": "1.3 J/m²"}}}, "known_limit": "The work to part is the strained film's, while the metal's surface energy is the unstrained one. The contact angle, the cap on the work of adhesion and any interface energy therefore mix the two, and may be biased where the strain changes the film's area by over 5%, as it does in this cell. The size of that bias wasn't calculated.", "warnings": ["This face's ending names its highest atoms, or an ionic crystal's highest cation, which needn't make up its whole outer plane."], "work_of_adhesion_J_per_m2": 1.66, "work_to_part_J_per_m2": 1.66, "work_to_part_before_sides_relax_J_per_m2": 1.76, "work_to_part_by_PET_MAD_J_per_m2": 1.1, "given_back_as_sides_relax_J_per_m2": {"film": 0.06, "ceramic": 0.04}, "contact_angle_degrees": 79, "metal_surface_energy_J_per_m2": 1.39, "ceramic_surface_energy_mean_of_both_faces_J_per_m2": 4.27, "first_layer_above_highest_ceramic_atom_angstrom": 2.15, "first_layer_to_nearest_ceramic_atom": {"Au–Re": {"least_angstrom": 4.0, "mean_angstrom": 4.08, "film_atoms": 11, "film_atoms_near_the_least": 11, "near_means_within_angstrom": 0.35}, "Au–B": {"least_angstrom": 2.25, "mean_angstrom": 2.34, "film_atoms": 11, "film_atoms_near_the_least": 11, "near_means_within_angstrom": 0.35}}, "in_the_top_angstrom_of_a_cell_of_the_bare_face": "2 B", "area_angstrom2": 87.2, "film_principal_strains": [-0.0007, -0.0559], "angle_as_laid_between_film_shortest_in_plane_bond_and_face_shortest_repeat_degrees": 13.9, "k_mesh": [3, 3, 1], "crystals": ["ReB₂ is indexed in P63/mmc, with a = 2.897 Å, c = 7.457 Å, as DFT relaxed it. It started from the Crystallography Open Database's entry 2310090, which PET-MAD relaxed first."], "structure_relaxed_by_PET_MAD": {"cell_angstrom": [[-4.346, -7.527, 0.0], [10.14, -2.509, 0.0], [0.0, 0.0, 32.424]], "elements": ["Re", "Re", "Re", "Re", "Re", "Re", "Re", "Re", "Re", "Re", "Re", "Re", "B", "B", "B", "B", "B", "B", "B", "B", "B", "B", "B", "B", "B", "B", "B", "B", "B", "B", "B", "B", "B", "B", "B", "B", "Re", "Re", "Re", "Re", "Re", "Re", "Re", "Re", "Re", "Re", "Re", "Re", "B", "B", "B", "B", "B", "B", "B", "B", "B", "B", "B", "B", "B", "B", "B", "B", "B", "B", "B", "B", "B", "B", "B", "B", "Re", "Re", "Re", "Re", "Re", "Re", "Re", "Re", "Re", "Re", "Re", "Re", "B", "B", "B", "B", "B", "B", "B", "B", "B", "B", "B", "B", "B", "B", "B", "B", "B", "B", "B", "B", "B", "B", "B", "B", "Re", "Re", "Re", "Re", "Re", "Re", "Re", "Re", "Re", "Re", "Re", "Re", "B", "B", "B", "B", "B", "B", "B", "B", "B", "B", "B", "B", "B", "B", "B", "B", "B", "B", "B", "B", "B", "B", "B", "B", "Au", "Au", "Au", "Au", "Au", "Au", "Au", "Au", "Au", "Au", "Au", "Au", "Au", "Au", "Au", "Au", "Au", "Au", "Au", "Au", "Au", "Au", "Au", "Au", "Au", "Au", "Au", "Au", "Au", "Au", "Au", "Au", "Au", "Au", "Au", "Au", "Au", "Au", "Au", "Au", "Au", "Au", "Au", "Au"], "positions_angstrom": [[2.897, -6.691, 5.5], [-0.0, -6.691, 5.5], [-2.897, -6.691, 5.5], [4.346, -4.182, 5.5], [1.448, -4.182, 5.5], [-1.449, -4.182, 5.5], [5.794, -6.691, 5.5], [5.794, -1.673, 5.5], [2.897, -1.673, 5.5], [-0.0, -1.673, 5.5], [7.243, -4.182, 5.5], [4.346, -9.2, 5.5], [1.449, -5.854, 6.897], [-1.449, -5.854, 6.897], [5.794, -8.364, 6.897], [2.897, -3.345, 6.897], [-0.0, -3.345, 6.897], [7.243, -5.854, 6.897], [4.346, -5.854, 6.897], [-0.0, -8.364, 6.897], [1.449, -0.836, 6.897], [8.692, -3.345, 6.897], [5.794, -3.345, 6.897], [2.897, -8.364, 6.897], [2.897, -6.691, 7.626], [-0.0, -6.691, 7.626], [-2.897, -6.691, 7.626], [4.346, -4.182, 7.626], [1.448, -4.182, 7.626], [-1.449, -4.182, 7.626], [5.794, -6.691, 7.626], [5.794, -1.673, 7.626], [2.897, -1.673, 7.626], [-0.0, -1.673, 7.626], [7.243, -4.182, 7.626], [4.346, -9.2, 7.626], [1.449, -5.854, 9.138], [-1.449, -5.854, 9.138], [5.794, -8.364, 9.138], [2.897, -3.345, 9.138], [-0.0, -3.345, 9.138], [7.243, -5.854, 9.138], [4.346, -5.854, 9.138], [-0.0, -8.364, 9.138], [1.449, -0.836, 9.138], [8.692, -3.345, 9.138], [5.794, -3.345, 9.138], [2.897, -8.364, 9.138], [2.897, -6.691, 10.646], [0.0, -6.691, 10.646], [-2.897, -6.691, 10.646], [4.346, -4.182, 10.646], [1.449, -4.182, 10.646], [-1.449, -4.182, 10.646], [5.794, -6.691, 10.646], [5.794, -1.673, 10.646], [2.897, -1.673, 10.646], [0.0, -1.673, 10.646], [7.243, -4.182, 10.646], [4.346, -9.2, 10.646], [1.449, -5.854, 11.371], [-1.449, -5.854, 11.371], [5.794, -8.364, 11.371], [2.897, -3.345, 11.371], [0.0, -3.345, 11.371], [7.243, -5.854, 11.371], [4.346, -5.854, 11.371], [0.0, -8.364, 11.371], [1.449, -0.836, 11.371], [8.692, -3.345, 11.371], [5.794, -3.345, 11.371], [2.897, -8.364, 11.371], [2.899, -6.693, 12.892], [0.002, -6.692, 12.885], [-2.898, -6.691, 12.886], [4.348, -4.184, 12.89], [1.449, -4.183, 12.887], [-1.448, -4.18, 12.885], [5.795, -6.692, 12.89], [5.798, -1.674, 12.891], [2.898, -1.674, 12.886], [-0.001, -1.672, 12.89], [7.245, -4.181, 12.892], [4.346, -9.201, 12.895], [1.449, -5.857, 14.388], [-1.449, -5.855, 14.379], [5.792, -8.364, 14.393], [2.897, -3.349, 14.386], [-0.0, -3.346, 14.386], [7.241, -5.854, 14.388], [4.344, -5.858, 14.394], [0.001, -8.366, 14.386], [1.447, -0.838, 14.387], [8.691, -3.346, 14.4], [5.795, -3.348, 14.393], [2.896, -8.365, 14.401], [2.895, -6.692, 15.093], [0.001, -6.693, 15.077], [-2.898, -6.692, 15.081], [4.345, -4.185, 15.087], [1.447, -4.186, 15.084], [-1.449, -4.18, 15.079], [5.794, -6.693, 15.087], [5.795, -1.675, 15.09], [2.897, -1.677, 15.082], [-0.002, -1.676, 15.089], [7.244, -4.183, 15.093], [4.345, -9.2, 15.097], [1.445, -5.847, 16.614], [-1.444, -5.863, 16.591], [5.796, -8.356, 16.617], [2.89, -3.336, 16.604], [0.004, -3.355, 16.609], [7.242, -5.866, 16.609], [4.346, -5.842, 16.619], [0.001, -8.364, 16.606], [1.445, -0.839, 16.608], [8.697, -3.356, 16.633], [5.794, -3.354, 16.618], [2.89, -8.364, 16.634], [1.424, -7.534, 18.332], [-1.448, -7.52, 18.239], [-4.319, -7.528, 18.292], [2.891, -5.044, 18.255], [-0.013, -5.019, 18.304], [-2.877, -5.018, 18.292], [4.363, -7.542, 18.285], [4.326, -2.508, 18.254], [1.461, -2.516, 18.27], [-1.444, -2.509, 18.269], [5.784, -5.016, 18.299], [7.234, -2.518, 18.268], [-0.007, -6.691, 18.183], [-2.882, -6.688, 18.184], [4.354, -9.21, 18.21], [1.452, -4.194, 18.245], [-1.442, -4.175, 18.139], [5.808, -6.693, 18.236], [2.895, -6.713, 18.195], [2.894, -1.67, 18.203], [0.019, -1.676, 18.256], [7.234, -4.186, 18.227], [4.329, -4.182, 18.232], [5.773, -1.681, 18.24], [2.687, -10.59, 20.475], [-5.665, -10.164, 20.515], [-3.798, -8.128, 20.476], [-1.627, -9.957, 20.427], [0.45, -12.176, 20.439], [2.424, -14.506, 20.45], [-3.668, -12.08, 20.438], [-1.64, -13.977, 20.444], [4.516, -8.548, 20.43], [-5.687, -14.198, 20.442], [0.846, -8.512, 20.464], [2.645, -8.53, 22.719], [4.567, -10.602, 22.735], [-3.453, -6.279, 22.672], [-1.461, -8.316, 22.751], [0.516, -10.348, 22.657], [2.474, -12.45, 22.665], [-3.582, -10.14, 22.645], [-1.593, -12.141, 22.622], [0.376, -14.22, 22.64], [-5.673, -12.025, 22.652], [-3.676, -14.023, 22.642], [2.559, -10.48, 24.874], [-5.606, -10.023, 24.874], [-3.499, -8.199, 24.874], [-1.524, -10.252, 24.874], [0.452, -12.304, 24.874], [2.427, -14.357, 24.874], [-3.631, -12.076, 24.874], [-1.655, -14.129, 24.874], [4.666, -8.655, 24.874], [-5.738, -13.901, 24.874], [0.583, -8.427, 24.874], [2.625, -8.541, 26.924], [4.6, -10.594, 26.924], [-3.433, -6.26, 26.924], [-1.458, -8.313, 26.924], [0.518, -10.366, 26.924], [2.493, -12.418, 26.924], [-3.565, -10.137, 26.924], [-1.59, -12.19, 26.924], [0.386, -14.243, 26.924], [-5.672, -11.962, 26.924], [-3.697, -14.015, 26.924]]}, "structure_relaxed_by_DFT": {"cell_angstrom": [[-4.346, -7.527, 0.0], [10.14, -2.509, 0.0], [0.0, 0.0, 32.424]], "elements": ["Re", "Re", "Re", "Re", "Re", "Re", "Re", "Re", "Re", "Re", "Re", "Re", "B", "B", "B", "B", "B", "B", "B", "B", "B", "B", "B", "B", "B", "B", "B", "B", "B", "B", "B", "B", "B", "B", "B", "B", "Re", "Re", "Re", "Re", "Re", "Re", "Re", "Re", "Re", "Re", "Re", "Re", "B", "B", "B", "B", "B", "B", "B", "B", "B", "B", "B", "B", "B", "B", "B", "B", "B", "B", "B", "B", "B", "B", "B", "B", "Re", "Re", "Re", "Re", "Re", "Re", "Re", "Re", "Re", "Re", "Re", "Re", "B", "B", "B", "B", "B", "B", "B", "B", "B", "B", "B", "B", "B", "B", "B", "B", "B", "B", "B", "B", "B", "B", "B", "B", "Re", "Re", "Re", "Re", "Re", "Re", "Re", "Re", "Re", "Re", "Re", "Re", "B", "B", "B", "B", "B", "B", "B", "B", "B", "B", "B", "B", "B", "B", "B", "B", "B", "B", "B", "B", "B", "B", "B", "B", "Au", "Au", "Au", "Au", "Au", "Au", "Au", "Au", "Au", "Au", "Au", "Au", "Au", "Au", "Au", "Au", "Au", "Au", "Au", "Au", "Au", "Au", "Au", "Au", "Au", "Au", "Au", "Au", "Au", "Au", "Au", "Au", "Au", "Au", "Au", "Au", "Au", "Au", "Au", "Au", "Au", "Au", "Au", "Au"], "positions_angstrom": [[2.897, -6.691, 5.5], [-0.0, -6.691, 5.5], [-2.897, -6.691, 5.5], [4.346, -4.182, 5.5], [1.448, -4.182, 5.5], [-1.449, -4.182, 5.5], [5.794, -6.691, 5.5], [5.794, -1.673, 5.5], [2.897, -1.673, 5.5], [-0.0, -1.673, 5.5], [7.243, -4.182, 5.5], [4.346, -9.2, 5.5], [1.449, -5.854, 6.897], [-1.449, -5.854, 6.897], [5.794, -8.364, 6.897], [2.897, -3.345, 6.897], [-0.0, -3.345, 6.897], [7.243, -5.854, 6.897], [4.346, -5.854, 6.897], [-0.0, -8.364, 6.897], [1.449, -0.836, 6.897], [8.692, -3.345, 6.897], [5.794, -3.345, 6.897], [2.897, -8.364, 6.897], [2.897, -6.691, 7.626], [-0.0, -6.691, 7.626], [-2.897, -6.691, 7.626], [4.346, -4.182, 7.626], [1.448, -4.182, 7.626], [-1.449, -4.182, 7.626], [5.794, -6.691, 7.626], [5.794, -1.673, 7.626], [2.897, -1.673, 7.626], [-0.0, -1.673, 7.626], [7.243, -4.182, 7.626], [4.346, -9.2, 7.626], [1.449, -5.854, 9.138], [-1.449, -5.854, 9.138], [5.794, -8.364, 9.138], [2.897, -3.345, 9.138], [-0.0, -3.345, 9.138], [7.243, -5.854, 9.138], [4.346, -5.854, 9.138], [-0.0, -8.364, 9.138], [1.449, -0.836, 9.138], [8.692, -3.345, 9.138], [5.794, -3.345, 9.138], [2.897, -8.364, 9.138], [2.897, -6.691, 10.646], [0.0, -6.691, 10.646], [-2.897, -6.691, 10.646], [4.346, -4.182, 10.646], [1.449, -4.182, 10.646], [-1.449, -4.182, 10.646], [5.794, -6.691, 10.646], [5.794, -1.673, 10.646], [2.897, -1.673, 10.646], [0.0, -1.673, 10.646], [7.243, -4.182, 10.646], [4.346, -9.2, 10.646], [1.449, -5.854, 11.371], [-1.449, -5.854, 11.371], [5.794, -8.364, 11.371], [2.897, -3.345, 11.371], [0.0, -3.345, 11.371], [7.243, -5.854, 11.371], [4.346, -5.854, 11.371], [0.0, -8.364, 11.371], [1.449, -0.836, 11.371], [8.692, -3.345, 11.371], [5.794, -3.345, 11.371], [2.897, -8.364, 11.371], [2.899, -6.692, 12.872], [0.001, -6.691, 12.865], [-2.899, -6.69, 12.866], [4.348, -4.183, 12.87], [1.448, -4.182, 12.867], [-1.449, -4.179, 12.867], [5.795, -6.691, 12.869], [5.797, -1.672, 12.87], [2.898, -1.672, 12.868], [-0.002, -1.671, 12.87], [7.244, -4.18, 12.872], [4.345, -9.198, 12.874], [1.451, -5.855, 14.379], [-1.449, -5.852, 14.371], [5.792, -8.363, 14.384], [2.898, -3.347, 14.377], [0.0, -3.342, 14.378], [7.242, -5.851, 14.381], [4.347, -5.857, 14.386], [0.003, -8.364, 14.375], [1.446, -0.835, 14.376], [8.692, -3.342, 14.394], [5.797, -3.345, 14.384], [2.898, -8.364, 14.395], [2.898, -6.692, 15.081], [0.0, -6.689, 15.06], [-2.897, -6.691, 15.067], [4.347, -4.185, 15.072], [1.447, -4.184, 15.07], [-1.449, -4.176, 15.066], [5.796, -6.691, 15.075], [5.794, -1.672, 15.078], [2.899, -1.674, 15.064], [0.001, -1.671, 15.076], [7.244, -4.179, 15.078], [4.345, -9.198, 15.086], [1.439, -5.853, 16.582], [-1.446, -5.853, 16.561], [5.803, -8.361, 16.59], [2.894, -3.339, 16.572], [0.001, -3.345, 16.581], [7.242, -5.855, 16.582], [4.353, -5.849, 16.59], [-0.011, -8.355, 16.572], [1.458, -0.841, 16.575], [8.694, -3.348, 16.613], [5.792, -3.348, 16.591], [2.892, -8.36, 16.612], [1.428, -7.518, 18.33], [-1.448, -7.515, 18.261], [-4.321, -7.526, 18.29], [2.889, -5.021, 18.191], [-0.012, -5.014, 18.314], [-2.877, -5.016, 18.301], [4.358, -7.525, 18.284], [4.333, -2.506, 18.206], [1.46, -2.511, 18.26], [-1.445, -2.516, 18.286], [5.787, -5.017, 18.322], [7.234, -2.51, 18.273], [-0.006, -6.682, 18.149], [-2.888, -6.683, 18.133], [4.354, -9.2, 18.197], [1.446, -4.185, 18.233], [-1.442, -4.181, 18.086], [5.809, -6.686, 18.229], [2.893, -6.694, 18.195], [2.896, -1.664, 18.188], [0.015, -1.675, 18.232], [7.236, -4.185, 18.194], [4.336, -4.178, 18.224], [5.774, -1.666, 18.22], [2.686, -10.567, 20.512], [-5.632, -10.114, 20.526], [-3.746, -8.075, 20.513], [-1.65, -9.945, 20.463], [0.406, -12.134, 20.459], [2.476, -14.525, 20.482], [-3.646, -12.086, 20.461], [-1.64, -14.037, 20.464], [4.544, -8.558, 20.464], [-5.642, -14.208, 20.497], [0.816, -8.552, 20.492], [2.654, -8.537, 22.69], [4.569, -10.619, 22.706], [-3.47, -6.266, 22.677], [-1.46, -8.324, 22.734], [0.534, -10.367, 22.661], [2.486, -12.479, 22.63], [-3.591, -10.151, 22.635], [-1.597, -12.134, 22.59], [0.365, -14.201, 22.609], [-5.661, -12.044, 22.618], [-3.655, -14.03, 22.629], [2.554, -10.493, 24.817], [-5.611, -10.036, 24.817], [-3.504, -8.212, 24.817], [-1.528, -10.265, 24.817], [0.447, -12.318, 24.817], [2.422, -14.37, 24.817], [-3.635, -12.089, 24.817], [-1.66, -14.142, 24.817], [4.661, -8.668, 24.817], [-5.742, -13.914, 24.817], [0.579, -8.44, 24.817], [2.62, -8.554, 26.867], [4.595, -10.607, 26.867], [-3.438, -6.273, 26.867], [-1.462, -8.326, 26.867], [0.513, -10.379, 26.867], [2.488, -12.432, 26.867], [-3.57, -10.15, 26.867], [-1.594, -12.203, 26.867], [0.381, -14.256, 26.867], [-5.677, -11.975, 26.867], [-3.701, -14.028, 26.867]]}, "run_times": ["search of a film's placings with PET-MAD (188 atoms): 129 s on 16 vCPUs (AMD EPYC).", "r²SCAN+rVV10 relaxation of a slab, 5 runs (44 to 188 atoms): 85 to 653 s each on 16 vCPUs (AMD EPYC, Intel Xeon)."]}